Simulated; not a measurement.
{"formula": "SrAu6Ge2", "space_group": "C2/m", "property": "Bader charges", "method": {"name": "r²SCAN, with Bader's analysis of the density", "program": "our DFT code", "known_error": "In our tests on over 100 crystals, our DFT code's and VASP's mean charges of an element differed by 0.01 e in the median, and by about 0.3 e at most, in perchlorates, where our DFT code's match a calculation with all the electrons."}, "notes": ["A Bader charge is not an oxidation state: in a salt it's usually smaller, and in an alloy it also counts how the atoms share the space.", "Our own script averages the atoms' charges, and gives any maximum of the density on a bond between two like atoms of a non-metal or metalloid to those atoms.", "Electrons between the atoms, as in an electride, count as an atom's unless the density has a maximum there.", "The values leave out spin–orbit coupling."], "structure": {"cell": {"a": 9.912, "b": 6.99, "c": 5.432, "beta": 93.43}, "sites": [["Sr", "2a", 0, 0, 0], ["Au", "4h", 0, 0.2843, 0.5], ["Au", "8j", 0.2463, 0.2896, 0.255], ["Ge", "4i", 0.3864, 0, 0.0903]], "relaxed_in": "r²SCAN", "starting_structure": "a calculated one from the Alexandria database"}, "values": {"mean_charges_e": {"Sr": 1.5, "Au": -0.37, "Ge": 0.37}, "mean_basin_volumes_Å3": {"Sr": 18.3, "Au": 22.8, "Ge": 16.3}}, "ground_state": {"method": "r²SCAN", "program": "our DFT code", "energy_above_hull_meV_per_atom": 85, "magnetic_order": "none"}, "run_times": {"this_property": ["Our DFT code, r²SCAN single point with Bader charges (9 atoms, 490 k-points): 16 s on 16 vCPUs (Intel Xeon)."]}}